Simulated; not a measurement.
{"formula": "MgWO4", "space_group": "P2/c", "property": "an error bar on a formation energy", "method": {"name": "BEEF-vdW's ensemble, starting from the crystal as relaxed in r²SCAN", "program": "VASP 6.6.1", "settings": {"compare": "elements"}, "run_in": "BEEF-vdW", "as_run": ["Energies in BEEF-vdW, by VASP. Each spread is one standard deviation over its ensemble of functionals, with the structures and densities held.", "The crystal was relaxed again in BEEF-vdW, without spin, as its ground state had no moments, and its volume grew by 4.3%."], "by_quantity": ["formation energy: BEEF-vdW, with its ensemble's spread"], "in_general": "The crystal, its elements and competing phases are relaxed in BEEF-vdW, a trained functional with an ensemble of variants (Wellendorff et al., 2012). Of our 124 nonmagnetic compounds, 65% had a measured enthalpy within one spread. BEEF-vdW's formation enthalpies were 0.18 eV per atom too shallow for insulators, 0.12 for carbides, nitrides and borides, and about right for intermetallics. The spread misses errors that all variants share, as in NiO. VASP gives the energies, their parts, forces and stresses, and ASE makes the ensemble's members from the parts. Our own scripts step the structures to their minima, take differences between phases, and work out the members' spread and shares."}, "notes": ["Energies in BEEF-vdW, by VASP. Each spread is one standard deviation over its ensemble of functionals, with the structures and densities held.", "It wasn't set against any competing phase."], "values": {"formation_energy_in_BEEF-vdW_in_eV_per_atom": -2.463, "spread_of_the_formation_energy_over_BEEF-vdW's_ensemble_in_eV_per_atom": 0.287}, "structure": {"cell": {"a": 4.685, "b": 5.687, "c": 4.923, "beta": 90.5}, "sites": [["Mg", "2e", 0, 0.1712, 0.25], ["W", "2f", 0.5, 0.6827, 0.25], ["O", "4g", 0.243, 0.1229, 0.5995], ["O", "4g", 0.284, 0.3925, 0.0634]], "relaxed_in": "r²SCAN", "starting_structure": "a measured one from the Crystallography Open Database"}, "notes_on_the_results": {"notes": ["The crystal was relaxed again in BEEF-vdW, without spin, as its ground state had no moments, and its volume grew by 4.3%.", "Formation energy: −2.463 eV per atom, with a spread of 0.287, from hcp Mg (space group P6_3/mmc), bcc W (space group Im-3m) and O₂ molecules."], "on_the_method": {"uncertainty_of_the_calculation": {"formation energy": "0.29 eV per atom"}}}, "run_times": {"this_calculation": ["VASP, BEEF-vdW single point, 2 runs (12 atoms): 75 s (36 k-points, light settings) and 2.1 min (144 k-points) on 16 vCPUs.", "The learned potential PET-OMat, finite-difference Hessian to precondition DFT's relaxation (12 atoms): 9 s on 4 vCPUs (AMD EPYC).", "VASP, BEEF-vdW relaxation (12 atoms, 36 k-points, 4 steps): 2.0 min on 16 vCPUs (Intel Xeon).", "VASP, BEEF-vdW single point with its error ensemble, 4 runs: from 21 s (1 atom, 19×19×19 k-mesh) to 4.4 min (2 atoms, 1 k-point, spin-polarised) on 16 vCPUs (AMD EPYC), summing to 9.4 min.", "Together these used 4.0 vCPU-hours."]}}